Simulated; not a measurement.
{"formula": "NiFe2I8", "space_group": "C2/m", "property": "magnetic ground state among collinear orders", "method": {"name": "r²SCAN+U+rVV10 (U = 2.4 eV on Ni and 2.5 eV on Fe)", "program": "dft", "known_error": "On oxides and halides with a U in our tests, it told rightly whether a magnet has a net moment or is an antiferromagnet in 158 of 184, missed measured ordered moments by 0.3 μB on average, and gave an order to 10 of 11 that really have none. Its competing phases and elements may have used any of our builds. Put on one zero, their energies agreed within 0.13 meV per atom in nine of ten, but about one magnetic run in fifty ended in another state."}, "notes": ["The moments are spins alone, and a site's is that within a sphere whose radius is about 0.4 of its atom's shortest bond.", "A label such as I1 counts that element's sites, in the structure's order.", "The values with spin–orbit coupling rest on a further run, with no atom moved and the spins started along c. All the others leave it out.", "In our tests on five chlorides and bromides, the gap in r²SCAN with a U was up to 1.5 eV too narrow.", "With spin–orbit coupling a gap in r²SCAN+U+rVV10 is usually too narrow, so it needn't be nearer the real one than the gap without."], "caution": "Some of these results are doubtful; see the notes after them.", "structure": {"cell": {"a": 14.177, "b": 8.479, "c": 6.741, "beta": 91.99}, "sites": [["Ni", "2a", 0, 0, 0], ["Fe", "4i", 0.1714, 0, 0.6173], ["I", "4i", 0.1674, 0, 0.2362], ["I", "4i", 0.3421, 0, 0.725], ["I", "8j", 0.08, 0.2321, 0.7684]], "relaxed_in": "r²SCAN+U+rVV10 (U = 2.4 eV on Ni and 2.5 eV on Fe)", "starting_structure": "a calculated one from the Open Quantum Materials Database"}, "values": {"magnetic_order": "antiferromagnetic", "kind_of_order_is_decided_in_this_method": true, "net_moment_μB_per_formula_unit": 0.0, "site_moments_μB": {"Ni": [1.51, -1.51], "Fe": [3.78, -3.78], "I1": [0.07, -0.07], "I2": [0.14, -0.14], "I3": [0.07, -0.07]}, "with_spin_orbit": {"sizes_of_spin_moments_μB": {"Ni": 1.51, "Fe": 3.76}}, "without_it_on_the_same_k_points": {"sizes_of_spin_moments_μB": {"Ni": 1.51, "Fe": 3.78}}, "list_of_orders": [{"order": "the ground state's order (spins opposed in all of the Fe–Ni pairs at 3.60 Å, all at 4.76 Å and 2/3 of the Fe–Fe pairs at 5.08 Å)", "energy_meV_per_magnetic_atom": -39}, {"order": "spins opposed in none of the Fe–Ni pairs at 3.60 Å, all at 4.76 Å and 1/3 of the Fe–Fe pairs at 5.08 Å", "energy_meV_per_magnetic_atom": -38}, {"order": "spins opposed in none of the Fe–Ni pairs at 3.60 Å, all at 4.76 Å and 2/3 of the Fe–Fe pairs at 5.08 Å", "energy_meV_per_magnetic_atom": -34}, {"order": "Fe opposed to Ni (spins opposed in all of the Fe–Ni pairs at 3.60 Å, all at 4.76 Å and none of the Fe–Fe pairs at 5.08 Å)", "energy_meV_per_magnetic_atom": -24}, {"order": "parallel spins", "energy_meV_per_magnetic_atom": 0}]}, "ground_state": {"method": "r²SCAN+U+rVV10", "program": "dft", "energy_above_hull_meV_per_atom": 92}, "notes_on_the_results": {"notes": ["By their coarse meshes of k-points, the list's energies can be several meV off.", "The crystal's relaxation moved far from the starting structure.", "Spins are opposed in all of the Fe–Ni pairs at 3.61 Å and in all at 4.75 Å. The spins form alternating (1 0 −1) layers, 3.1 Å apart.", "This is the lowest state found from 20 collinear starts. The list's distances and energies, per Ni or Fe atom, are from rougher runs with fewer k-points, on the structure relaxed from parallel spins. With the two compared states relaxed and with the full k-points, this state lies 42 meV per Ni or Fe atom below parallel spins. The list leaves out further states, from −32 up.", "The ground state's band edges weren't searched for again with spin–orbit coupling, so its gap with that may be too wide."]}}